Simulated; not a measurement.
{"formula": "Li4InAsO6", "space_group": "C2", "property": "point defect", "of": {"defect": "Li on In's site"}, "method": {"name": "HSE06 supercell at one k-point, with the atoms held where r²SCAN left them after a search in PBEsol, and corrected for its size", "program": "VASP 6.6.1, with our DFT code for the band gap and the permittivities, and pydefect 0.10.1 for the correction", "known_error": "This sort of defect wasn't checked systematically, but donors' levels deeper than 0.1 eV were 0.3 eV from measured ones on average, and anion vacancies' 0.5 eV; it binds localised holes less deeply than our study in r²SCAN, by up to 2 eV in the widest gaps."}, "notes": ["Charges from +2 to −2 were calculated, in a supercell of 96 atoms whose images lie 10.2 Å apart. There, at one mean-value k-point, away from Γ, VASP relaxed 19 defect structures with PBEsol, and then, with r²SCAN, the best at each charge that the defect held. A relaxation stops, often at its first step in the second functional, once it is predicted to gain under 4 meV more in the first or 8 meV in the second, and that gain is counted. One that runs out of steps may have up to 50 meV left. The size correction (after Kumagai and Oba) uses a static permittivity of 12.1 to 18.3 by axis.", "This Li has no valence electron left to give once the defect's charge is −2, so at 0 the further holes are on the host's atoms. Only the nearest neighbours are listed, so longer bonds may be left out.", "The remaining notes are on the crystal's structure and ground state.", "The gap in r²SCAN is typically 20 to 30% too narrow, by our tests."], "caution": "Some of these results are doubtful; see the notes after them.", "structure": {"cell": {"a": 5.172, "b": 9.079, "c": 5.083, "beta": 109.05}, "sites": [["Li", "2a", 0, 0, 0], ["Li", "2a", 0, 0.2927, 0], ["Li", "2a", 0, 0.6666, 0], ["Li", "2b", 0, 0.819, 0.5], ["In", "2b", 0, 0.4836, 0.5], ["As", "2b", 0, 0.152, 0.5], ["O", "4c", 0.218, 0.0094, 0.729], ["O", "4c", 0.2222, 0.1524, 0.2791], ["O", "4c", 0.2166, 0.2977, 0.7289]], "relaxed_in": "r²SCAN", "starting_structure": "a calculated one from the Open Quantum Materials Database"}, "values": {"host_band_gap_eV": 4.89, "stable_charges": [0, -1, -2], "transition_levels": [{"charges": "0/-1", "above_valence_band_eV": 1.06, "below_conduction_band_eV": 3.83}, {"charges": "-1/-2", "above_valence_band_eV": 1.23, "below_conduction_band_eV": 3.66}]}, "ground_state": {"method": "r²SCAN", "program": "our DFT code", "energy_above_hull_meV_per_atom": 89, "magnetic_order": "none"}, "notes_on_the_results": {"notes": ["VASP then ran HSE06 on three of the defect's structures and on the perfect cell, with the atoms held. Those are the states that were stable in r²SCAN or might become so, and the hybrid hasn't tested any other charge. The valence-band top is the perfect cell's highest level, moved by r²SCAN's step from its k-point to the true top, and the gap of 4.9 eV is HSE06's by our DFT code.", "As the Fermi level rises through the gap, the defect's charge goes from 0 to −1, then −2. (0/−1) lies 1.06 eV above the valence-band top and 3.83 eV below the conduction-band bottom. (−1/−2) lies 1.23 eV above the valence-band top and 3.66 eV below the conduction-band bottom. No positive state was found to be stable in the gap.", "Counting from the valence-band top, the study from r²SCAN's energies, in the same gap, has (0/−1) unsettled at 0.20 eV; (−1/−2) at 1.92 eV. That study's energy at a charge of −1 isn't plain r²SCAN's, whose self-interaction tends to spread a carrier. The trapped hole's energy is taken from its orbital, as calculated in the same structure without that carrier.", "At a charge of −2, it has 6 O at 2.10 to 2.15 Å, where In had 6 O at 2.15 Å. At a charge of −1, with one unpaired electron and 87% of the atoms' spin on two O, it has 6 O at 1.97 to 2.38 Å, where In had 6 O at 2.15 Å. At a charge of 0, it has 6 O at 1.94 to 2.17 Å, where In had 6 O at 2.15 Å, and lies 0.3 Å off the site, and two O have formed a bond of 1.56 Å.", "With self-interaction taken out, the study in r²SCAN traps a hole 1.92 eV from the valence-band top, at a charge of −1. Methods can differ by half an eV or more on such a carrier, even on one structure.", "The charge −1 is stable by only 0.08 eV, which is within this method's error, so it may not be stable at all. HSE06 often makes so wide a gap too narrow, by a few tenths of an eV or, in the widest, by over 2 eV, so levels may lie further from one edge or both than is given, and one just inside the true gap may be missed."]}, "run_times": {"this_property": ["Our DFT code, r²SCAN single point (12 atoms, 100 k-points): 17 s on 4 vCPUs (Intel Xeon).", "Our DFT code, HSE06 single point with band energies (12 atoms, 48 k-points, bands at 1 k-point): 2.2 min on 16 vCPUs (Intel Xeon).", "Our DFT code, r²SCAN single point with band energies (12 atoms, 192 k-points, bands at 4 k-points): 28 s on 4 vCPUs (Intel Xeon).", "Our DFT code, r²SCAN DFPT Γ-point phonons, permittivity and Born charges with their ground state (12 atoms, 100 k-points, further k-points of its own for the field's response): 37 s on 16 vCPUs (Intel Xeon).", "pydefect, finite-size charge corrections, 29 runs: 1 to 4 s each on 4 vCPUs (AMD EPYC), summing to 69 s.", "Its runs, timed or not, include those on the perfect crystal, and the semilocal search for the defect's structures."]}}